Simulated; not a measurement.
{"formula": "CuIn2S4", "space_group": "Imma", "property": "effective masses", "method": {"name": "r²SCAN without spin–orbit coupling or phonons, as the bare bands' conductivity masses, averaged over each edge's carriers at 300 K", "program": "The DFT code and BoltzTraP2 26.3.1", "known_error": "We have no test on magnets, whose masses depend strongly on the functional."}, "notes": ["A carrier's mass is the harmonic mean over directions.", "The distance to the next band is the least at one k-point, among the states within 0.1 eV of the edge.", "Spin–orbit coupling on its heavy atoms can change the masses markedly.", "The moments are held in their order, which a real crystal may have lost at 300 K. Another order, even of nearly the same energy, can halve or double a heavy mass.", "The remaining notes are on the crystal's structure and ground state.", "r²SCAN can choose the wrong magnetic order, or give one to a crystal that really has none."], "caution": "Some of these results are doubtful; see the notes after them.", "values": {"electron_mass_mₑ": 1.4, "electron_masses_by_direction_mₑ": {"along b": 0.77, "along a": 1.4, "along c": 5.7}, "electron_density_of_states_mass_mₑ": 3.6, "effective_density_of_conduction_states_at_300_K_per_cm3": 1.7e+20, "distance_to_the_next_conduction_band_of_its_spin_eV": 0.27, "hole_mass_mₑ": 2.3, "hole_masses_by_direction_mₑ": {"along b": 1.5, "along a": 2.9, "along c": 3.2}, "hole_density_of_states_mass_mₑ": 5.5, "effective_density_of_valence_states_at_300_K_per_cm3": 3.2e+20, "distance_to_the_next_valence_band_of_its_spin_eV": 0.01}, "structure": {"cell": {"a": 7.135, "b": 7.363, "c": 11.407}, "sites": [["Cu", "4c", 0.25, 0.25, 0.25], ["In", "4a", 0, 0, 0], ["In", "4e", 0, 0.25, 0.6467], ["S", "8h", 0, 0.0397, 0.2356], ["S", "8i", 0.2498, 0.25, 0.0036]], "relaxed_in": "r²SCAN", "starting_structure": "a calculated one from the Alexandria database"}, "ground_state": {"method": "r²SCAN", "program": "dft", "energy_above_hull_meV_per_atom": 80, "magnetic_order": "antiferromagnetic"}, "notes_on_the_results": {"notes": ["The gap of these bands, 0.33 eV, is well under HSE06's, 1.44, but HSE06 can overstate the gaps of such compounds, so either may be the nearer.", "The magnetic cell is twice as large as the crystal's primitive cell. That folds the bands, so the next band can be the same one, brought from another wavevector.", "The remaining notes are on the crystal's structure and ground state.", "Another structure of this formula, one from the Materials Project in space group Fd-3m, lies 14 meV per atom below the crystal.", "In its magnetic order, a distortion shifts atoms by up to 0.06 Å, which is averaged out in the structure that is given.", "Without a U, the gap in r²SCAN of a compound with moments on an open d shell can be several times too narrow."]}, "run_times": {"this_property": ["r²SCAN single point with band energies, 6 runs (28 atoms, 192 k-points, spin-polarised): from 1.8 min (bands at 2 k-points) to 14 min (bands at 320 k-points) on 16 vCPUs (Intel Xeon), summing to 49 min.", "BoltzTraP2, band interpolation and Boltzmann transport (28 atoms, 16 bands, 471 irreducible k-points): 4 s on 4 vCPUs (AMD EPYC).", "Together these used 13 vCPU-hours."]}}